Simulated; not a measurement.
{"formula": "BaAgAu4", "space_group": "F-43m", "property": "orbital make-up of the electronic states", "method": {"name": "r²SCAN, with Löwdin's projections of the states", "program": "our DFT code", "known_error": "In our tests on 61 crystals, our DFT code and VASP agreed within 0.05 eV on a centre and 1 point on a share nine times in ten, but another choice of orbitals often changes a share by 10 to 60% of itself, and typically moves a centre by 0.1 eV, or by 0.3 for an early metal's d and 0.7 for a metal's p."}, "notes": ["Our DFT code projects the states on free atoms' orbitals, made orthogonal by Löwdin's method, and our own script averages over energy, so counts and shares are approximate.", "A shell's centre is the mean energy of the middle 80% of its filled states, over all its element's atoms, and its marks are the means around their 10% and 90% points. Its count includes its share of the bonds, so a formally empty shell has one too.", "Energies are from the Fermi level, and states are counted down to −12 eV, or −17 for Ba 5p. A shell may have gaps between its marks, so its centre is a mean and needn't be a level. Weight in a distant band can pull a mark far out, and the centre too.", "Densities of states are of both spins, and are converged to about 5%, except beside narrow peaks and in dips. Those at the Fermi level are averaged over about 0.1 eV, so beside a steep edge they take in its tail.", "The empty d shell of Ba is projected on for the shares, and not for the counts.", "The d shell of Ba is wide enough to take in part of the neighbours' states, so its weight at the Fermi level can be too high.", "These states are calculated without spin–orbit coupling, which would split Au 5d and Ba 5p."], "caution": "Some of these results are doubtful; see the notes after them.", "structure": {"cell": {"a": 8.036}, "sites": [["Ba", "4a", 0, 0, 0], ["Ag", "4c", 0.25, 0.25, 0.25], ["Au", "16e", 0.6239, 0.6239, 0.6239]], "relaxed_in": "r²SCAN", "starting_structure": "a calculated one from the Alexandria database"}, "values": {"filled_shells": {"Ba 5p": {"electrons_per_atom": 6.0, "centre_eV": -13.65, "lower_mark_eV": -13.7, "upper_mark_eV": -12.3}, "Ag 4d": {"electrons_per_atom": 9.9, "centre_eV": -4.57, "lower_mark_eV": -5.5, "upper_mark_eV": -3.7}, "Au 5d": {"electrons_per_atom": 9.8, "centre_eV": -4.75, "lower_mark_eV": -6.3, "upper_mark_eV": -3.3}}, "states_at_the_fermi_level_per_eV_per_atom": 0.47, "mean_states_per_eV_per_atom_in_ranges_from_the_fermi_level": {"−1.5 to 0 eV": 0.21, "−0.3 to 0 eV": 0.29, "0 to 0.3 eV": 0.67, "0 to 1.5 eV": 0.35}, "shares_at_the_fermi_level_percent": {"Ba 5d": 33, "Au 5d": 17, "the rest": 50}, "states_at_the_fermi_level_per_eV_per_atom_of_its_element": {"Ba 5d": 0.92, "Ag 4d": 0.013, "Au 5d": 0.12}}, "ground_state": {"method": "r²SCAN", "program": "our DFT code", "energy_above_hull_meV_per_atom": 82, "magnetic_order": "none"}, "notes_on_the_results": {"notes": ["Within 1.5 eV of the Fermi level the density of states, per eV and atom and averaged over about 0.1 eV, is highest (0.69) at +0.15 eV. It stays above half of that from −0.08 to +0.42 eV. Within 1.5 eV of the Fermi level it is lowest (0.12) at +1.25 eV.", "The rest of the states lies in shells that aren't named, such as most elements' outer s, or in no orbital, as between the atoms. At the Fermi level it is so large that the named shells are a poor description. Most metals' empty p shells aren't projected on, so their neighbours' counts and shares take in part of that weight."]}, "run_times": {"this_property": ["Our DFT code, r²SCAN single point with density of states, 2 runs (6 atoms, 8×8×8 k-mesh, 14×14×14 k-mesh for the density of states): 34 to 37 s each on 4 vCPUs (AMD EPYC).", "Of these, the runs added for the analysis of the shells (methods run: r²SCAN) used 2.5 vCPU-minutes.", "Of these, the runs added for the analysis of the Fermi level (methods run: r²SCAN) used 2.3 vCPU-minutes.", "A calculation may also rest on runs that weren't added for it."]}}